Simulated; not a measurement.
{"formula": "Rb2NaScI6", "space_group": "Fm-3m", "property": "band gap", "method": {"name": "HSE06, without phonons or spin–orbit coupling, but for the values that name the coupling", "program": "dft", "known_error": "In our tests on 150 semiconductors to which it gave 1 to 4 eV, HSE06 missed the measured gap by 0.3 eV on average, and was up to about 1 eV too narrow in ionic ones."}, "notes": ["The change that spin–orbit coupling makes to the gap is from HSE06 made self-consistent with it.", "In our tests on 16 gaps under 4 eV, HSE06 with the coupling was 0.2 eV narrower than measured on average, and it can be 1 eV narrower in an ionic crystal."], "structure": {"cell": {"a": 11.816}, "sites": [["Rb", "8c", 0.25, 0.25, 0.25], ["Na", "4a", 0, 0, 0], ["Sc", "4b", 0.5, 0.5, 0.5], ["I", "24e", 0.2578, 0, 0]], "relaxed_in": "r²SCAN+rVV10", "starting_structure": "a calculated one from the Materials Project"}, "values": {"band_gap_eV": 3.35, "gap_type": "direct", "valence_top_at": "Γ", "conduction_bottom_at": "Γ", "least_direct_gap_eV": 3.35, "band_gap_with_spin_orbit_eV": 3.13, "least_direct_gap_with_spin_orbit_eV": 3.13}, "ground_state": {"method": "r²SCAN+rVV10", "program": "dft", "energy_above_hull_meV_per_atom": 37, "band_gap_eV": 2.53, "band_gap_with_spin_orbit_eV": 2.34, "magnetic_order": "none"}, "run_times": {"this_property": ["HSE06 single point with band energies (10 atoms, 3×3×3 k-mesh, bands at 3 k-points): 34 s on 16 vCPUs (Intel Xeon).", "HSE06 single point (10 atoms, 2×2×2 k-mesh): 18 s on 16 vCPUs (Intel Xeon).", "HSE06+SOC single point (10 atoms, 2×2×2 k-mesh): 37 s on 16 vCPUs (Intel Xeon).", "Together these used 24 vCPU-minutes."]}}